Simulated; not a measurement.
{"title": "HCl breaking the Ge–Ge back bond of (*Ge)₂(*GeH)GeCl, on Ge(100)-(2×1), with one H on each dimer atom", "sort": "cleavage of a back bond", "process": "chemical etching, by neutral molecules or atoms in a vacuum, with no ions, light or solvent", "equation": "(*Ge)₂(*GeH)GeCl + HCl(g) → (*Ge)(*GeH)GeCl₂ + *GeH", "notation": "A star marks an atom that is bound to the rest of the solid, a dot a dangling bond, and (g) one molecule or atom in the gas.", "surface": "Ge(100)-(2×1), with one H on each dimer atom. On the reacting Ge atom, Cl took the place of H.", "molecules": ["HCl, hydrogen chloride"], "series": [{"series": "A molecule breaks one of a surface atom's bonds (the proton's relay: none; the surface: Ge(100)-(2×1), with one H on each dimer atom; the site: 1; the bond: to *Ge (a back bond); the atom's end groups: Cl; the atom's bonds to the solid: 3)", "what_changes": "the etchant", "here": "HCl"}, {"series": "A molecule breaks one of a surface atom's bonds (the etchant: HCl; the proton's relay: none; the surface: Ge(100)-(2×1), with one H on each dimer atom; the site: 1; the atom's end groups: Cl; the atom's bonds to the solid: 3; the kind of bond: one to the solid)", "what_changes": "the bond", "here": "to *Ge (a back bond)"}, {"series": "A molecule breaks one of a surface atom's bonds (the etchant: HCl; the proton's relay: none; the surface: Ge(100)-(2×1), with one H on each dimer atom; the site: 1; the bond: to *Ge (a back bond); the atom's bonds to the solid: 3)", "what_changes": "the atom's end groups", "here": "Cl"}, {"series": "A molecule breaks one of a surface atom's bonds (the etchant: HCl; the proton's relay: none; the atom's end groups: Cl; the atom's bonds to the solid: 3; the kind of bond: one to the solid)", "what_changes": "the surface and its site, and where an atom has unlike bonds the one that breaks", "here": "Ge(100)-(2×1), with one H on each dimer atom; site 1; (*Ge)₂(*GeH)GeCl; bond to *Ge (a back bond)"}, {"series": "A molecule breaks one of a surface atom's bonds (the etchant: HCl; the proton's relay: none; the surface: Ge(100)-(2×1), with one H on each dimer atom; the site: 1; the atom's end groups at first: Cl; the kind of bond: one to the solid; the earlier steps' gas: HCl)", "what_changes": "the number of earlier steps on that atom, and where an atom has unlike bonds the one that breaks", "here": "0, (*Ge)₂(*GeH)GeCl, bond to *Ge (a back bond)"}, {"series": "A molecule breaks one of a surface atom's bonds (the etchant: HX; the proton's relay: none; the surface: Ge(100)-(2×1), with one H on each dimer atom; the site: 1; the bond: to *Ge (a back bond); the atom's end groups: X; the atom's bonds to the solid: 3)", "what_changes": "the halogen X", "here": "Cl"}], "method": {"slab": "The slab was cut from the bulk crystal, with 7 atomic layers and an H-capped back. The lowest 2 layers and their H are held. For this record DFT relaxed all but the 32 held atoms of the slab's 80 (Ge₅₆H₂₃Cl), in a periodic cell of 11.31 by 11.31 Å at 90° (1.28 nm²) that is 27.5 Å high. The cell's sides and the held atoms' places were set beforehand, with our DFT code, another plane-wave PAW code.", "dft": "Plane-wave PAW DFT in VASP 6.6.1, with a cutoff of 500 eV, a 2×2 mesh of k-points shifted from Γ by 0.5 and 0.5 of a step, Gaussian smearing of 0.01 eV and a dipole correction. Each gas is one molecule in a box, at the same cutoff. The PAW datasets are VASP's Cl_h, Ge_GW, Ge_d and H_GW, whose projectors are applied in real space on slabs. Of an element's two, the one with the d shell as valence is for its atoms in the bonds that the search named, those that leave, those bound to N, O or F before the step, and a gas's. Structures were converged on r²SCAN+rVV10's own forces, to 0.045 eV/Å unless a doubt says otherwise, by our optimiser, in which a learned potential only chooses the next point. Each energy is then a single point from a fresh start, with its total moment held at a whole number. Where a closed shell on a slab had orbitals that polarise easily, or a narrow gap, a start with opposed moments was tried too, and a triplet if that won, if the gap was narrow or, in r²SCAN+rVV10, if one atom had filled and empty levels close together. A molecule with a small gap was tried at other total moments. Other methods began from r²SCAN+rVV10's moments, and on a slab kept an open shell's total. The lowest state is given, and that search can miss a lower one. The values in HSE06-D3(BJ), rev-vdW-DF2 and RPBE are such single points on r²SCAN+rVV10's structures, and not those methods' own minima or saddles. RPBE has no dispersion term, so can put a state that dispersion binds, as it does a large adsorbed molecule, far too high. Short launches in RPBE start each run, seed its spins, and print the charges of r²SCAN+rVV10's orbitals, which they then hold still. Their energies and forces, of which VASP can warn, aren't used. HSE06's exact exchange is on VASP's coarser grid (PRECFOCK = Fast), which by an estimate puts about 1% of such cases off by 0.02 to 0.05 eV, or over 10% of a small value.", "search": "Paths were searched with the potential PET-MAD (PET-MAD-S 1.6, learned from r²SCAN without spin), with D3(BJ) added. From 2 choices of reacting atoms it relaxed 96 poses with the bonds half made, tried to climb from 2 of them to saddles, and drove the bonds from 10 other starts, and found 11 paths, repeats included. 3 of the lowest paths were then tried in DFT. The record gives one that runs downhill from the gas if there is one, and otherwise the lowest, preferring those without side reactions. Each saddle has a negative curvature in DFT, and was followed down on both sides. A lower path, or another reaction altogether, may exist. Any barrier between the gas and the path's start wasn't searched for in DFT. Beside those counts, a second search from 22 new starts, with another learned potential, offered DFT one further path. The lowest product was also sought by a second search, from new starts.", "clusters": "A value “on a cluster” is the slab's in HSE06-D3(BJ), plus the named method's less HSE06-D3(BJ)'s on H16Cl2Ge9, which is cut from each structure around the reacting atoms, with H on its 12 cut bonds. A gas is its own cluster. Those runs are PySCF's, all-electron and scalar-relativistic (X2C), with density fitting and no counterpoise correction. The functionals are in x2c-TZVPPall with added diffuse functions, and the VV10 and rVV10 terms are evaluated on densities that were converged without them. Whatever the cluster leaves out, such as most of a molecule's binding by dispersion, stays the hybrid's. As a test of the cut, the change from r²SCAN+rVV10 to HSE06-D3(BJ) in the barrier differs by 0.01 eV between cluster and slab, or 1% of that value. In six steps of deposition, ωB97M-V's values on a cluster lay a mean 0.07 eV (6%) from its values on the whole slab in our DFT code, mostly binding more, and 0.19 eV (25%) for one adsorption.", "zero_point_terms": "They are harmonic, from the vibrations of 12 atoms at and around the reacting bonds, with all the others held. DFT's are from central differences of 0.03 Å, which soften the turning of an X–H, so that a free H₂'s or HF's reads up to about 200i cm⁻¹. "}, "known_errors": ["Where 17 saddles from the same search were set against experiments, mostly for small molecules on silicon and metals, r²SCAN+rVV10's energy from the gas was off by 0.38 eV on average (70% of their mean size), and too low in 16. Against seven measured activation energies of eliminations from silanes, halodisilanes and germanes in the gas, r²SCAN+rVV10 with zero-point terms was off by 0.18 eV on average (8%), and missed our mark on the changes between like reactions (0.28 eV off, or about 100% of their mean size). On those molecules ωB97M-V (7%) and CCSD(T) (5%) met our marks. The highest step of one atom's removal didn't predict the measured activation energies of eight whole etches of Si and SiO₂, and missed our mark. Three of those, all by halogens or their atoms, had a stage for which no path to a stable product was found, and the other five were off by 0.8 eV on average (about 80%). These checks, and any counts of repeated searches, are from calculations in our DFT code, another code. The quickest 26 of 28 steps that were searched afresh in both codes had the same sort of outcome, though in one a search found only a part of the path. Their r²SCAN+rVV10 barriers and other energies differed by a mean 0.018 eV (under 2%), and by at most 0.05 eV but for two reaction energies (0.13 and 0.28 eV), whose searches probably found different products. The other 2 weren't compared.", "In a random 44 steps with a whole barrier, a harder search from another seed moved that by a mean 0.04 eV (3%), and lowered no highest saddle by over 0.05 eV, but in two it found only a barrier 0.3 or 0.5 eV (5 or 48%) higher. Of eight with a partial or stray path, it lowered one by 1.05 eV (75% of those barriers' mean). Of 11 with no barrier, it gave a saddle in one. ", "Energies are electronic ones, extrapolated to no smearing, with no zero-point, thermal or entropy terms and no spin–orbit coupling. They hold for this slab and coverage, and the slab's size wasn't varied for this case."], "reacting_bonds": {"mechanism_searched": "The reacting Ge atom gains Cl, and the Ge atom from which it parts gains H.", "site_and_mechanism": "directly", "bonds_to_form": ["Ge49–Cl81", "Ge42–H82"], "bonds_to_break": ["Cl81–H82", "Ge49–Ge42"]}, "outcome": "One saddle was found on the path.", "values": [{"quantity": "barrier", "definition": "The energy of the saddle less that of the path's start.", "eV": {"r²SCAN+rVV10": 1.53, "HSE06-D3(BJ)": 1.65, "rev-vdW-DF2": 1.42, "RPBE": 1.72, "ωB97M-V on a cluster": 1.75}, "agreement": "The slab's 3 methods with dispersion span 0.23 eV, or 15% of r²SCAN+rVV10's value.", "zero_point_term_to_add_eV": {"r²SCAN+rVV10": -0.08}}, {"quantity": "saddle's energy from the gas", "definition": "The energy of the saddle less that of the reactants apart. It's negative where the saddle lies below the gas's level.", "eV": {"r²SCAN+rVV10": 1.22, "HSE06-D3(BJ)": 1.32, "rev-vdW-DF2": 1.11, "RPBE": 1.84, "ωB97M-V on a cluster": 1.47}, "agreement": "The slab's 3 methods with dispersion agree on the sign, and span 0.21 eV, or 17% of r²SCAN+rVV10's value. RPBE, without dispersion, has the same sign as r²SCAN+rVV10.", "zero_point_term_to_add_eV": {"r²SCAN+rVV10": -0.04}}, {"quantity": "reverse barrier", "definition": "The energy of the saddle less that of the path's end.", "eV": {"r²SCAN+rVV10": 1.09, "HSE06-D3(BJ)": 1.12, "rev-vdW-DF2": 0.98, "RPBE": 1.23, "ωB97M-V on a cluster": 1.3}, "agreement": "The slab's 3 methods with dispersion span 0.14 eV, or 13% of r²SCAN+rVV10's value.", "zero_point_term_to_add_eV": {"r²SCAN+rVV10": -0.08}}, {"quantity": "largest rise", "definition": "Each method's own largest rise from one state to a later one, between the reactants and the products, among the states that it calculated. In r²SCAN+rVV10 it's from the path's start to the saddle.", "eV": {"r²SCAN+rVV10": 1.53, "HSE06-D3(BJ)": 1.65, "rev-vdW-DF2": 1.42, "RPBE": 1.84, "ωB97M-V on a cluster": 1.75}, "agreement": "The slab's 3 methods with dispersion span 0.23 eV, or 15% of r²SCAN+rVV10's value.", "zero_point_term_to_add_eV": {"r²SCAN+rVV10": -0.08}}, {"quantity": "adsorption energy", "definition": "The energy of the path's start less that of the reactants apart. It's negative where the gas binds, before it reacts. Only places near the reacting sites were searched.", "eV": {"r²SCAN+rVV10": -0.31, "HSE06-D3(BJ)": -0.33, "rev-vdW-DF2": -0.31, "RPBE": 0.12, "ωB97M-V on a cluster": -0.28}, "agreement": "The slab's 3 methods with dispersion agree on the sign, and span 0.02 eV, or 6% of r²SCAN+rVV10's value. RPBE, without dispersion, has the opposite sign to r²SCAN+rVV10.", "zero_point_term_to_add_eV": {"r²SCAN+rVV10": 0.04}}, {"quantity": "reaction energy", "definition": "The energy of the path's end less that of the reactants apart. It's negative where the step releases energy. The product is the minimum in which this path ends, and may not be the lowest.", "eV": {"r²SCAN+rVV10": 0.13, "HSE06-D3(BJ)": 0.2, "rev-vdW-DF2": 0.13, "RPBE": 0.62, "ωB97M-V on a cluster": 0.17}, "agreement": "The slab's 3 methods with dispersion agree on the sign, and span 0.07 eV, or 54% of r²SCAN+rVV10's value. RPBE, without dispersion, has the same sign as r²SCAN+rVV10.", "zero_point_term_to_add_eV": {"r²SCAN+rVV10": 0.04}}], "rate_constants": {"about": "log₁₀ of rates in s⁻¹ over one saddle at one site, by harmonic transition-state theory. Each takes its method's energies, and r²SCAN+rVV10's quantum vibrations of the atoms that the zero-point terms cover, with those under 50 cm⁻¹ raised to that. The spread is that of the methods with dispersion. It isn't the whole error, since tunnelling, other paths, anharmonic motion and the other atoms' entropy are left out. None is given where a barrier is too low for the theory, or from a molecule that the method binds by under 3kT. They haven't been checked against measurements, and aren't rates of growth or etching.", "tables": [{"of": "From the gas over the saddle. It's for a free site and an ideal gas at 1 Torr, and holds while adsorbed molecules mostly desorb again. None is given where they would mostly fill the site.", "rates": [{"celsius": 25, "log10_per_second": {"r²SCAN+rVV10": -17.3, "HSE06-D3(BJ)": -18.9, "rev-vdW-DF2": -15.4, "RPBE": -27.7, "ωB97M-V on a cluster": -21.4}, "spread_in_decades": 6.0}, {"celsius": 250, "log10_per_second": {"r²SCAN+rVV10": -8.6, "HSE06-D3(BJ)": -9.5, "rev-vdW-DF2": -7.6, "RPBE": -14.6, "ωB97M-V on a cluster": -11.0}, "spread_in_decades": 3.4}, {"celsius": 600, "log10_per_second": {"r²SCAN+rVV10": -3.9, "HSE06-D3(BJ)": -4.4, "rev-vdW-DF2": -3.3, "RPBE": -7.5, "ωB97M-V on a cluster": -5.3}, "spread_in_decades": 2.0}]}, {"of": "From the path's start over the saddle. The molecule can desorb instead, so this doesn't rank gases by how readily they react.", "rates": [{"celsius": 25, "log10_per_second": {"r²SCAN+rVV10": -12.4, "HSE06-D3(BJ)": -14.4, "rev-vdW-DF2": -10.6, "RPBE": null, "ωB97M-V on a cluster": -16.1}, "spread_in_decades": 5.5}, {"celsius": 250, "log10_per_second": {"r²SCAN+rVV10": -1.8, "HSE06-D3(BJ)": -3.0, "rev-vdW-DF2": -0.8, "RPBE": null, "ωB97M-V on a cluster": -3.9}, "spread_in_decades": 3.1}, {"celsius": 600, "log10_per_second": {"r²SCAN+rVV10": 3.8, "HSE06-D3(BJ)": 3.1, "rev-vdW-DF2": 4.5, "RPBE": null, "ωB97M-V on a cluster": 2.6}, "spread_in_decades": 1.9}]}, {"of": "Backwards from the path's end over the saddle.", "rates": [{"celsius": 25, "log10_per_second": {"r²SCAN+rVV10": -4.3, "HSE06-D3(BJ)": -4.7, "rev-vdW-DF2": -2.4, "RPBE": -6.5, "ωB97M-V on a cluster": -7.8}, "spread_in_decades": 5.4}, {"celsius": 250, "log10_per_second": {"r²SCAN+rVV10": 3.3, "HSE06-D3(BJ)": 3.0, "rev-vdW-DF2": 4.3, "RPBE": 2.0, "ωB97M-V on a cluster": 1.3}, "spread_in_decades": 3.0}, {"celsius": 600, "log10_per_second": {"r²SCAN+rVV10": 7.3, "HSE06-D3(BJ)": 7.2, "rev-vdW-DF2": 7.9, "RPBE": 6.5, "ωB97M-V on a cluster": 6.1}, "spread_in_decades": 1.8}]}]}, "notes": ["A separate search over sites and conformers found no product of this equation alone that lies more than 0.05 eV below this path's."], "states": {"about": "All of these are r²SCAN+rVV10's, unless a key names another method. An atom's number is its place in the cell, and a bonded neighbour is any atom within about 1.3 times the sum of the covalent radii, which at a saddle can be a mere contact. Energies count from the surface before the step, with any arriving gas far away. An imaginary wavenumber is from DFT's curvature along a direction that the optimiser's model gave, so its size is roughly a lower limit. Stiff vibrations are the harmonic ones above 1300 cm⁻¹, of the atoms around the reacting bonds alone. A slab's gap and edges are those of the whole thin slab at its k-points, surface states and underside included, so they aren't the material's own. Those points omit Γ, so they can overstate even the slab's gap, and serve only to compare states. Where a molecule has no bound empty level, its LUMO is a state of its box. The dipole is the whole cell's, and is positive where its positive end is on top. Bader's charges are left out where their basins were doubtful, and on a slab with covalent bonds between like atoms, where their signs can mislead. Hirshfeld's are on another scale, and are usually several times smaller. ", "in_order": [{"state": "the surface before the step", "is": "a minimum", "lengths_Å": {"Ge49–Ge42": 2.45}, "stiff_vibrations_per_cm": [2089, 2092], "bonded_neighbours_Å": {"Ge42": "Ge50 2.45, Ge37 2.45, Ge49 2.45, Ge34 2.47", "Ge49": "Cl80 2.19, Ge41 2.45, Ge42 2.45, Ge52 2.51"}, "hirshfeld_charges_e": {"Ge42": -0.01, "Ge49": 0.1}, "gap_eV": {"r²SCAN+rVV10": 1.39, "HSE06-D3(BJ)": 1.76}, "band_edges_from_the_vacuum_eV": {"r²SCAN+rVV10": {"highest_filled": -5.22, "lowest_empty": -3.83}, "HSE06-D3(BJ)": {"highest_filled": -5.42, "lowest_empty": -3.66}}, "dipole_e_Å": -0.24}, {"state": "the arriving gas", "is": "a molecule of HCl", "lengths_Å": {"Cl81–H82": 1.28}, "stiff_vibrations_per_cm": [2979], "bonded_neighbours_Å": {"Cl81": "H82 1.28", "H82": "Cl81 1.28"}, "hirshfeld_charges_e": {"Cl81": -0.11, "H82": 0.11}, "homo_lumo_gap_eV": {"r²SCAN+rVV10": 7.79, "HSE06-D3(BJ)": 8.3}}, {"state": "the path's start", "is": "a minimum", "energy_eV": -0.31, "lengths_Å": {"Ge49–Cl81": 4.29, "Ge42–H82": 3.63, "Cl81–H82": 1.31, "Ge49–Ge42": 2.46}, "stiff_vibrations_per_cm": [2092, 2113, 2561], "bonded_neighbours_Å": {"Ge42": "Ge50 2.45, Ge49 2.46, Ge37 2.46, Ge34 2.48", "Ge49": "Cl80 2.23, Ge41 2.45, Ge42 2.46, Ge52 2.50", "Cl81": "H82 1.31", "H82": "Cl81 1.31"}, "hirshfeld_charges_e": {"Ge42": -0.01, "Ge49": 0.1, "Cl81": -0.08, "H82": 0.06}, "gap_eV": {"r²SCAN+rVV10": 1.39, "HSE06-D3(BJ)": 1.75}, "dipole_e_Å": -0.27}, {"state": "the saddle", "is": "a saddle", "energy_eV": 1.22, "lengths_Å": {"Ge49–Cl81": 3.05, "Ge42–H82": 1.74, "Cl81–H82": 1.94, "Ge49–Ge42": 2.93}, "angles_deg": {"H82–Cl81–Ge49": 34, "Ge42–Ge49–Cl81": 70, "Cl81–H82–Ge42": 136, "Ge49–Ge42–H82": 34}, "imaginary_wavenumber_per_cm": 411, "stiff_vibrations_per_cm": [2100, 2102], "bonded_neighbours_Å": {"Ge42": "H82 1.74, Ge50 2.43, Ge37 2.45, Ge34 2.49, Ge49 2.93", "Ge49": "H82 1.79, Cl80 2.17, Ge41 2.45, Ge52 2.49, Ge42 2.93", "Cl81": "none", "H82": "Ge42 1.74, Ge49 1.79"}, "hirshfeld_charges_e": {"Ge42": 0.06, "Ge49": 0.18, "Cl81": -0.25, "H82": -0.04}, "gap_eV": {"r²SCAN+rVV10": 1.32, "HSE06-D3(BJ)": 1.7}, "dipole_e_Å": -0.4}, {"state": "the path's end", "is": "a minimum", "energy_eV": 0.13, "lengths_Å": {"Ge49–Cl81": 2.19, "Ge42–H82": 1.54, "Cl81–H82": 2.69, "Ge49–Ge42": 3.63}, "stiff_vibrations_per_cm": [2028, 2092, 2111], "bonded_neighbours_Å": {"Ge42": "H82 1.54, Ge37 2.42, Ge34 2.44, Ge50 2.44", "Ge49": "Cl81 2.19, Cl80 2.22, Ge52 2.50, Ge41 2.55", "Cl81": "Ge49 2.19", "H82": "Ge42 1.54"}, "hirshfeld_charges_e": {"Ge42": 0.04, "Ge49": 0.21, "Cl81": -0.14, "H82": -0.09}, "gap_eV": {"r²SCAN+rVV10": 1.39, "HSE06-D3(BJ)": 1.76}, "dipole_e_Å": -0.4}]}, "structures": {"about": "Positions in Å of the reacting groups and the atoms that hold them, with the vacuum along +z. The minima and saddles are r²SCAN+rVV10's. The slab is periodic in its plane, so two bonded atoms may be printed a cell apart.", "the path's start": "Ge34 5.65 8.50 12.75; Ge37 8.48 5.66 12.48; Ge41 4.29 4.15 13.99; Ge42 7.17 7.03 14.06; Ge49 6.21 5.07 15.20; Ge50 9.05 7.95 15.32; Ge52 8.00 3.31 15.26; Cl80 5.63 5.39 17.33; Cl81 5.75 8.81 17.24; H82 5.71 7.51 17.35", "the saddle": "Ge34 5.62 8.52 12.75; Ge37 8.48 5.60 12.47; Ge41 4.29 4.11 14.02; Ge42 7.24 7.08 13.98; Ge49 6.21 4.74 15.40; Ge50 9.07 7.98 15.32; Ge52 8.15 3.19 15.23; Cl80 5.93 4.71 17.56; Cl81 4.39 7.14 15.85; H82 6.08 6.50 15.13", "the path's end": "Ge34 5.65 8.55 12.64; Ge37 8.49 5.64 12.42; Ge41 4.28 4.09 14.19; Ge42 7.19 7.10 13.84; Ge49 6.04 4.42 16.00; Ge50 8.97 7.95 15.28; Ge52 8.13 3.20 15.36; Cl80 5.52 3.05 17.66; Cl81 6.13 6.26 17.20; H82 6.23 6.10 14.52"}, "run_times": ["search for the step's paths with the learned potential PET-MAD and D3(BJ) (82 atoms): 493 s on 16 vCPUs (Intel Xeon).", "starts for a second search with the learned potential PET-MAD and D3(BJ) (82 atoms): 370 s on 8 vCPUs (AMD EPYC).", "searches for saddles and their ends with a learned potential, and not DFT (82 atoms): 52 s on one shared H100.", "single points on a second search's paths with the learned potential PET-MAD and D3(BJ) (82 atoms): 48 s on 4 vCPUs (AMD EPYC).", "search for the lowest product with the learned potential PET-MAD and D3(BJ) (82 atoms): 119 s on 16 vCPUs (Intel Xeon).", "first guesses at the step's saddles with the learned potential PET-MAD and D3(BJ) (82 atoms): 300 s on 16 vCPUs (AMD EPYC).", "relaxations with a learned potential, and not DFT (82 atoms): 31 s on one shared H100.", "checks of the proposed structures with the learned potential PET-MAD and D3(BJ) (82 atoms): 15 s on 8 vCPUs (AMD EPYC).", "single points of a molecule or a capped cluster in HSE06-D3(BJ), ωB97M-V, r²SCAN+rVV10, in a triple-zeta basis, in PySCF (25 atoms): 345 s on 16 vCPUs (AMD EPYC).", "single points of a molecule or a capped cluster in HSE06-D3(BJ), ωB97M-V, r²SCAN+rVV10, in a triple-zeta basis, in PySCF (2 atoms): 6 s on 8 vCPUs (AMD EPYC).", "single points of a molecule or a capped cluster in HSE06-D3(BJ), ωB97M-V, r²SCAN+rVV10, in a triple-zeta basis, in PySCF, 3 runs (27 atoms): 293 to 358 s each on 32 vCPUs (AMD EPYC, Intel Xeon)."]}